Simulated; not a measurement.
{"formula": "Sm2MgGe2", "space_group": "P4/mbm", "property": "orbital make-up of the electronic states", "method": {"name": "r²SCAN, with Löwdin's projections of the states", "program": "our DFT code", "known_error": "In our tests on 61 crystals, our DFT code and VASP agreed within 0.05 eV on a centre and 1 point on a share nine times in ten, but another choice of orbitals often changes a share by 10 to 60% of itself, and typically moves a centre by 0.1 eV, or by 0.3 for an early metal's d and 0.7 for a metal's p."}, "notes": ["Our DFT code projects the states on free atoms' orbitals, made orthogonal by Löwdin's method, and our own script averages over energy, so counts and shares are approximate.", "A shell's centre is the mean energy of the middle 80% of its filled states, over all its element's atoms, and its marks are the means around their 10% and 90% points. Its count includes its share of the bonds, so a formally empty shell has one too.", "Energies are from the Fermi level, and states are counted down to −17 eV. A shell may have gaps between its marks, so its centre is a mean and needn't be a level. Weight in a distant band can pull a mark far out, and the centre too.", "Densities of states are of both spins, and are converged to about 5%, except beside narrow peaks and in dips. Those at the Fermi level are averaged over about 0.1 eV, so beside a steep edge they take in its tail.", "The rest of the states lies in shells that aren't named, such as most elements' outer s, or in no orbital, as between the atoms. Most metals' empty p shells aren't projected on, so their neighbours' counts and shares take in part of that weight.", "The d shell of Sm is wide enough to take in part of the neighbours' states, so its weight in the filled states and at the Fermi level can be too high.", "The remaining notes are on the crystal's structure and ground state.", "Sm is calculated as trivalent, with its 4f electrons held in the core, so their moment and levels are left out. Its PAW file is pslibrary's, regenerated with an added f projector that was set by agreement with VASP."], "values": {"filled_shells": {"Sm 5d": {"electrons_per_atom": 2.3, "centre_eV": -1.96, "lower_mark_eV": -6.5, "upper_mark_eV": -0.5}, "Ge 4s": {"electrons_per_atom": 1.4, "centre_eV": -8.54, "lower_mark_eV": -10.0, "upper_mark_eV": -5.8}, "Ge 4p": {"electrons_per_atom": 3.2, "centre_eV": -2.41, "lower_mark_eV": -4.9, "upper_mark_eV": -0.9}}, "states_at_the_fermi_level_per_eV_per_atom": 0.3, "mean_states_per_eV_per_atom_in_ranges_from_the_fermi_level": {"−1.5 to 0 eV": 0.56, "−0.3 to 0 eV": 0.29, "0 to 0.3 eV": 0.28, "0 to 1.5 eV": 0.39}, "shares_at_the_fermi_level_percent": {"Sm 5d": 69, "Ge 4p": 19, "the rest": 11}, "states_at_the_fermi_level_per_eV_per_atom_of_its_element": {"Sm 5d": 0.51, "Ge 4s": 0.002, "Ge 4p": 0.14}}, "structure": {"cell": {"a": 7.378, "c": 4.324}, "sites": [["Sm", "4g", 0.1785, 0.6785, 0], ["Mg", "2b", 0, 0, 0.5], ["Ge", "4h", 0.3791, 0.8791, 0.5]], "relaxed_in": "r²SCAN", "starting_structure": "a calculated one from the Materials Project"}, "ground_state": {"method": "r²SCAN", "program": "our DFT code", "energy_above_hull_meV_per_atom": 0, "magnetic_order_without_4f_moments": "none"}, "notes_on_the_results": {"notes": ["Within 1.5 eV of the Fermi level the density of states, per eV and atom and averaged over about 0.1 eV, is highest (0.85) at +1.35 eV. Within 1.5 eV of the Fermi level it is lowest (0.21) at +0.40 eV."]}, "run_times": {"this_property": ["Our DFT code, r²SCAN single point with density of states (10 atoms, 200 k-points, 1,215-point k-mesh for the density of states): 17 s on 16 vCPUs (AMD EPYC)."]}}